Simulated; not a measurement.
{"formula": "V3CrGa2N2", "space_group": "P3m1", "property": "relaxed structure and formation energy", "method": {"name": "r²SCAN", "program": "dft", "known_error": "On magnetic metals in our tests, it missed measured formation enthalpies by 0.08 eV per atom and volumes by 2% on average. Its competing phases and elements may have used any of our builds. Put on one zero, their energies agreed within 0.13 meV per atom in nine of ten, but about one magnetic run in fifty ended in another state."}, "notes": ["A learned potential took the relaxation's first steps, and DFT finished it. No distortion of lower symmetry was looked for, except any that an order of spins or orbitals brings, so the crystal may be unstable against one.", "The hull is built from a list of measured and predicted phases of these elements, in the same method. Most of those were relaxed by a learned potential and then loosely by DFT, which in a few left the potential's cell as it was.", "In our tests the cohesive energies of 22 transition metals missed by 0.4 eV per atom on average, and a compound carries its elements' errors in proportion.", "The states at the Fermi level are averaged over about 0.1 eV.", "A label such as V1 counts that element's sites, in the structure's order.", "Our list of phases has no other structure of this formula, so none was compared.", "r²SCAN can give a metal moments that are too large, or that the real one lacks, and can choose the wrong order."], "values": {"formation_energy_eV_per_atom": -0.758, "energy_above_hull_meV_per_atom": 47, "cohesive_energy_eV_per_atom": 4.85, "band_gap_eV": 0.0, "states_at_fermi_level_per_eV_per_atom": 0.52, "unenhanced_sommerfeld_coefficient_mJ_per_K2_per_mol_of_atoms": 1.23, "density_g_per_cm3": 6.62, "volume_Å3_per_atom": 11.67, "magnetic_order": "antiferromagnetic", "kind_of_order_is_decided_in_this_method": true, "net_moment_μB_per_formula_unit": 0.0, "dimensions_of_bonding": 3, "is_polar": true, "nearest_neighbours_Å": {"V–N": 2.0, "Cr–N": 2.01, "V–Ga": 2.68}, "neighbours": {"V1": "3 N at 2.06 Å, 3 Ga at 2.69 Å, 6 V at 2.87 Å and 3 Cr at 2.89 Å", "V2 and V3": "3 N at 2.00 to 2.01 Å, 3 Ga at 2.68 to 2.69 Å and 9 V at 2.79 to 2.87 Å", "Cr": "3 N at 2.01 Å, 3 Ga at 2.69 Å, 6 Cr at 2.87 Å and 3 V at 2.89 Å", "Ga1": "3 V at 2.68 Å, 3 Cr at 2.69 Å and 6 Ga at 2.87 Å [anticuboctahedron]", "Ga2": "6 V at 2.69 Å and 6 Ga at 2.87 Å [anticuboctahedron]", "N1": "6 V (3 at 2.00 and 3 at 2.01 Å) [NV₆ octahedron]", "N2": "3 Cr at 2.01 Å and 3 V at 2.06 Å [NCr₃V₃ octahedron]"}, "lowest_mixture_of_other_formulas": [{"formula": "VN", "space_group": "P-6m2", "share_of_atoms": 0.35, "formation_energy_eV_per_atom": -1.355, "structure_is_from": "the Materials Project"}, {"formula": "CrGa", "space_group": "P4/mmm", "share_of_atoms": 0.25, "formation_energy_eV_per_atom": -0.126, "structure_is_by_analogy": true}, {"formula": "V2N", "space_group": "P-31m", "share_of_atoms": 0.225, "formation_energy_eV_per_atom": -1.094, "structure_is_from": "the Materials Project"}, {"formula": "V2Ga5", "space_group": "P4/mbm", "share_of_atoms": 0.175, "formation_energy_eV_per_atom": -0.305, "structure_is_from": "the Materials Project"}], "energy_above_that_mixture_meV_per_atom": 47}, "structure": {"cell": {"a": 2.873, "c": 13.051}, "sites": [["V", "1a", 0, 0, 0], ["V", "1a", 0, 0, 0.3241], ["V", "1b", "1/3", "2/3", 0.4961], ["Cr", "1b", "1/3", "2/3", 0.8191], ["Ga", "1a", 0, 0, 0.6573], ["Ga", "1b", "1/3", "2/3", 0.162], ["N", "1c", "2/3", "1/3", 0.4093], ["N", "1c", "2/3", "1/3", 0.9058]], "relaxed_in": "r²SCAN", "before_relaxation": {"source": "a calculated one from the Open Quantum Materials Database", "space_group": "P3m1", "cell": {"a": 2.916, "c": 12.636}, "sites": [["V", "1a", 0, 0, 0], ["V", "1a", 0, 0, 0.3328], ["V", "1b", "1/3", "2/3", 0.5036], ["Cr", "1b", "1/3", "2/3", 0.8353], ["Ga", "1a", 0, 0, 0.6707], ["Ga", "1b", "1/3", "2/3", 0.166], ["N", "1c", "2/3", "1/3", 0.4187], ["N", "1c", "2/3", "1/3", 0.9138]]}}, "notes_on_the_results": {"notes": ["Through its 3 N, V1 shares edges with 3 Cr, and corners with 6 V (V–N–V 88°) and 3 Cr. Through their 3 N, V2 and V3 each share edges with 3 V, and corners with 9 V (V–N–V 91 to 180°). Through its 3 N, Cr shares edges with 3 V, and corners with 3 V and 6 Cr (Cr–N–Cr 91°). That count leaves out Ga.", "The formation energy is relative to bcc V, antiferromagnetic bcc Cr, α-Ga and N₂ molecules.", "In its magnetic order, a distortion strains the crystal by up to 1.2% and shifts atoms by up to 0.07 Å, which is averaged out in the structure that is given. Before that averaging, Cr has 3 N (2 at 1.99 and 1 at 2.05 Å); V1 has 3 N (2 at 2.05 and 1 at 2.10 Å)."]}, "run_times": {"relaxation_and_ground_state": ["The learned potential PET-OMat, first guess at the structure, which DFT may not use (8 atoms): 11 s on 4 vCPUs (AMD EPYC).", "r²SCAN single point, 4 runs (8 atoms, spin-polarised): from 58 s (432 k-points, light settings) to 5.8 min (450 k-points, light settings) on 4 vCPUs (AMD EPYC), summing to 12 min.", "r²SCAN relaxation, 7 runs (spin-polarised): from 17 s (8 atoms, 441 k-points, 7 steps) to 3.5 min (32 atoms, 150 k-points, 7 steps) on 16 vCPUs (AMD EPYC), summing to 8.6 min.", "r²SCAN single point, 13 runs (8 atoms): from 10 s (128 k-points, spin-polarised) to 55 s (972 k-points, spin-polarised) on 4 vCPUs (AMD EPYC), summing to 5.2 min.", "r²SCAN single point, 15 runs (spin-polarised): from 12 s (16 atoms, 225 k-points, light settings) to 77 s (16 atoms, 480 k-points) on 16 vCPUs, summing to 9.6 min.", "r²SCAN single point with band energies (16 atoms, 480 k-points, bands at 332 k-points, spin-polarised): 90 s on 16 vCPUs (AMD EPYC).", "Together these used 6.4 vCPU-hours."]}}